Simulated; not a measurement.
{"formula": "La3Rh2Pd2Ge4", "space_group": "Immm", "property": "orbital make-up of the electronic states", "method": {"name": "r²SCAN, with Löwdin's projections of the states", "program": "our DFT code", "known_error": "In our tests on 61 crystals, our DFT code and VASP agreed within 0.05 eV on a centre and 1 point on a share nine times in ten, but another choice of orbitals often changes a share by 10 to 60% of itself, and typically moves a centre by 0.1 eV, or by 0.3 for an early metal's d and 0.7 for a metal's p."}, "notes": ["Our DFT code projects the states on free atoms' orbitals, made orthogonal by Löwdin's method, and our own script averages over energy, so counts and shares are approximate.", "A shell's centre is the mean energy of the middle 80% of its filled states, over all its element's atoms, and its marks are the means around their 10% and 90% points. Its count includes its share of the bonds, so a formally empty shell has one too.", "Energies are from the Fermi level, and states are counted down to −12 eV, or −17 for La 5d, Ge 4s and Ge 4p. A shell may have gaps between its marks, so its centre is a mean and needn't be a level. Weight in a distant band can pull a mark far out, and the centre too.", "Densities of states are of both spins, and are converged to about 5%, except beside narrow peaks and in dips. Those at the Fermi level are averaged over about 0.1 eV, so beside a steep edge they take in its tail.", "The rest of the states lies in shells that aren't named, such as most elements' outer s, or in no orbital, as between the atoms. Most metals' empty p shells aren't projected on, so their neighbours' counts and shares take in part of that weight.", "The d shell of La is wide enough to take in part of the neighbours' states, so its weight in the filled states and at the Fermi level can be too high.", "The f shell of La is empty in the free atom, so its count is mixed in from other states, and its weight in the filled states and at the Fermi level depends much on the projection."], "structure": {"cell": {"a": 4.166, "b": 4.338, "c": 25.377}, "sites": [["La", "2a", 0, 0, 0], ["La", "4j", 0.5, 0, 0.3526], ["Rh", "4i", 0, 0, 0.2502], ["Pd", "4j", 0.5, 0, 0.0997], ["Ge", "4i", 0, 0, 0.4505], ["Ge", "4j", 0.5, 0, 0.1991]], "relaxed_in": "r²SCAN", "starting_structure": "a calculated one from the Open Quantum Materials Database"}, "values": {"filled_shells": {"La 5d": {"electrons_per_atom": 2.0, "centre_eV": -2.54, "lower_mark_eV": -7.3, "upper_mark_eV": -0.3}, "La 4f": {"electrons_per_atom": 0.2, "centre_eV": -1.88, "lower_mark_eV": -4.8, "upper_mark_eV": -0.2}, "Rh 4d": {"electrons_per_atom": 8.3, "centre_eV": -2.96, "lower_mark_eV": -4.8, "upper_mark_eV": -1.5}, "Pd 4d": {"electrons_per_atom": 9.2, "centre_eV": -3.45, "lower_mark_eV": -4.5, "upper_mark_eV": -2.2}, "Ge 4s": {"electrons_per_atom": 1.3, "centre_eV": -8.96, "lower_mark_eV": -9.9, "upper_mark_eV": -4.5}, "Ge 4p": {"electrons_per_atom": 2.8, "centre_eV": -2.93, "lower_mark_eV": -5.1, "upper_mark_eV": -0.6}}, "states_at_the_fermi_level_per_eV_per_atom": 0.59, "mean_states_per_eV_per_atom_in_ranges_from_the_fermi_level": {"−1.5 to 0 eV": 0.54, "−0.3 to 0 eV": 0.49, "0 to 0.3 eV": 0.58, "0 to 1.5 eV": 0.56}, "shares_at_the_fermi_level_percent": {"La 5d": 40, "Ge 4p": 27, "Rh 4d": 13, "Pd 4d": 7, "La 4f": 4, "Ge 4s": 1, "the rest": 8}, "states_at_the_fermi_level_per_eV_per_atom_of_its_element": {"La 5d": 0.87, "La 4f": 0.085, "Rh 4d": 0.41, "Pd 4d": 0.22, "Ge 4s": 0.016, "Ge 4p": 0.44}}, "ground_state": {"method": "r²SCAN", "program": "our DFT code", "energy_above_hull_meV_per_atom": 0, "magnetic_order": "none"}, "notes_on_the_results": {"notes": ["Within 1.5 eV of the Fermi level the density of states, per eV and atom and averaged over about 0.1 eV, is highest (0.78) at +0.50 eV. Within 1.5 eV of the Fermi level it is lowest (0.33) at +1.20 eV."]}, "run_times": {"this_property": ["Our DFT code, r²SCAN single point with density of states (11 atoms, 9×9×9 k-mesh, 16×16×16 k-mesh for the density of states): 82 s on 16 vCPUs (AMD EPYC)."]}}